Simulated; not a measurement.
{"formula": "Lu8CoIn3", "space_group": "P6_3mc", "property": "orbital make-up of the electronic states", "method": {"name": "r²SCAN, with Löwdin's projections of the states", "program": "our DFT code", "known_error": "In our tests on 61 crystals, our DFT code and VASP agreed within 0.05 eV on a centre and 1 point on a share nine times in ten, but another choice of orbitals often changes a share by 10 to 60% of itself, and typically moves a centre by 0.1 eV, or by 0.3 for an early metal's d and 0.7 for a metal's p."}, "notes": ["Our DFT code projects the states on free atoms' orbitals, made orthogonal by Löwdin's method, and our own script averages over energy, so counts and shares are approximate.", "A shell's centre is the mean energy of the middle 80% of its filled states, over all its element's atoms, and its marks are the means around their 10% and 90% points. Its count includes its share of the bonds, so a formally empty shell has one too.", "Energies are from the Fermi level, and states are counted down to −12 eV, or −17 for Lu 5d, In 5s and In 5p. A shell may have gaps between its marks, so its centre is a mean and needn't be a level. Weight in a distant band can pull a mark far out, and the centre too.", "Densities of states are of both spins, and are converged to about 5%, except beside narrow peaks and in dips. Those at the Fermi level are averaged over about 0.1 eV, so beside a steep edge they take in its tail.", "The rest of the states lies in shells that aren't named, such as most elements' outer s, or in no orbital, as between the atoms. Most metals' empty p shells aren't projected on, so their neighbours' counts and shares take in part of that weight.", "The d shell of Lu is wide enough to take in part of the neighbours' states, so its weight in the filled states and at the Fermi level can be too high.", "r²SCAN puts Lu's filled 4f levels too high, so their centre is too shallow.", "These states are calculated without spin–orbit coupling, which would split In 5p and Lu 4f."], "caution": "The crystal's structure or ground state is in some doubt; see the notes after the results.", "structure": {"cell": {"a": 10.062, "c": 6.828}, "sites": [["Lu", "2a", 0, 0, 0], ["Lu", "2b", "1/3", "2/3", 0.0982], ["Lu", "6c", 0.179, 0.821, 0.7793], ["Lu", "6c", 0.4657, 0.5343, 0.4874], ["Co", "2b", "1/3", "2/3", 0.712], ["In", "6c", 0.1628, 0.8372, 0.2403]], "relaxed_in": "r²SCAN", "starting_structure": "a calculated one from the Materials Project"}, "values": {"filled_shells": {"Lu 5d": {"electrons_per_atom": 2.1, "centre_eV": -1.7, "lower_mark_eV": -4.7, "upper_mark_eV": -0.3}, "Lu 4f": {"electrons_per_atom": 14.0, "centre_eV": -5.08, "lower_mark_eV": -5.3, "upper_mark_eV": -5.0}, "Co 3d": {"electrons_per_atom": 7.9, "centre_eV": -1.58, "lower_mark_eV": -2.2, "upper_mark_eV": -0.9}, "In 5s": {"electrons_per_atom": 1.1, "centre_eV": -5.98, "lower_mark_eV": -7.1, "upper_mark_eV": -3.3}, "In 5p": {"electrons_per_atom": 2.6, "centre_eV": -1.98, "lower_mark_eV": -4.2, "upper_mark_eV": -0.6}}, "states_at_the_fermi_level_per_eV_per_atom": 0.14, "mean_states_per_eV_per_atom_in_ranges_from_the_fermi_level": {"−1.5 to 0 eV": 0.91, "−0.3 to 0 eV": 0.55, "0 to 0.3 eV": 0.22, "0 to 1.5 eV": 0.81}, "shares_at_the_fermi_level_percent": {"Lu 5d": 70, "In 5p": 12, "Co 3d": 6, "In 5s": 1, "the rest": 12}, "states_at_the_fermi_level_per_eV_per_atom_of_its_element": {"Lu 5d": 0.15, "Lu 4f": 0.0, "Co 3d": 0.099, "In 5s": 0.005, "In 5p": 0.067}}, "ground_state": {"method": "r²SCAN", "program": "our DFT code", "energy_above_hull_meV_per_atom": 0, "magnetic_order": "antiferromagnetic", "kind_of_order_is_decided_in_this_method": false}, "notes_on_the_results": {"notes": ["Within 1.5 eV of the Fermi level the density of states, per eV and atom and averaged over about 0.1 eV, is highest (1.54) at the lower end of that range. Within 1.5 eV of the Fermi level it is lowest (0.12) at +0.05 eV.", "The remaining notes are on the crystal's structure and ground state.", "The magnetic order is undecided, since the lowest states are too close to rank with confidence. DFT often gives a metal weak moments that the real one lacks, so this one's may not be real."]}, "run_times": {"this_property": ["Our DFT code, r²SCAN single point with density of states (48 atoms, 48 k-points, 320-point k-mesh for the density of states, spin-polarised): 64 min on 16 vCPUs (AMD EPYC)."]}}